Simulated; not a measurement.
{"formula": "Cs2PaW3O12", "space_group": "R-3m", "property": "plasma frequency and Fermi velocity", "method": {"name": "r²SCAN", "program": "The DFT code and BoltzTraP2 26.3.1", "known_error": "In our tests on 28 metals, its plasma frequencies missed the measured ones by 13% in the median and were mostly too high, most of all in the magnets Fe and FeSn, at 1.7 and 2.6 times the measured."}, "notes": ["BoltzTraP2 interpolated the bands from 580 irreducible k-points. The sums over the Fermi surface are at 300 K, without spin–orbit coupling. The plasma frequency is Drude's, unscreened. All electrons are taken to have one mean free path λ, which isn't calculated. Correlations that make electrons heavier are left out.", "In reality an actinide's 5f bands are much changed by spin–orbit coupling and by correlation, which are left out, so these figures are only a rough guide wherever those bands reach the Fermi level.", "The remaining notes are on the crystal's structure and ground state.", "Few compounds of Pa have been made, so a missing competing phase is likelier than usual."], "structure": {"cell": {"a": 7.352, "c": 18.983}, "sites": [["Cs", "6c", 0, 0, 0.3809], ["Pa", "3a", 0, 0, 0], ["W", "9d", 0.5, 0, 0.5], ["O", "18h", 0.1223, 0.8777, 0.1791], ["O", "18h", 0.1386, 0.8614, 0.9328]], "relaxed_in": "r²SCAN", "starting_structure": "a calculated one from the Alexandria database"}, "values": {"plasma_frequency_eV": 1.81, "rms_fermi_velocity_1e5_m_per_s": 2.44, "resistivity_times_mean_free_path_1e-16_ohm_m2": 38.7, "lowest_plasma_frequency_eV": 1.69, "highest_plasma_frequency_eV": 2.02, "resistivity_times_mean_free_path_along_best_axis_1e-16_ohm_m2": 31.0, "resistivity_times_mean_free_path_along_worst_axis_1e-16_ohm_m2": 44.2}, "ground_state": {"method": "r²SCAN", "program": "dft", "energy_above_hull_meV_per_atom": 24, "magnetic_order": "none"}, "notes_on_the_results": {"notes": ["The plasma frequency is 1.69 eV in the ab plane and 2.02 along c, with a root mean square of 1.81. On their own k-mesh, these sums have 0.35 states per eV and atom at the Fermi level.", "The resistivity times λ is 44.2 × 10⁻¹⁶ Ω m² in the ab plane and 31.0 along c, with a harmonic mean of 38.7.", "The remaining notes are on the crystal's structure and ground state.", "The ground state's Fermi level lies about 0.2 eV above a gap of about 2.5 eV, with 1 electron between them for every 18 atoms."]}, "run_times": {"this_property": ["r²SCAN single point with band energies, 7 runs (18 atoms, 196 k-points): from 8 s (bands at 40 k-points) to 41 s (bands at 320 k-points) on 16 vCPUs (Intel Xeon), summing to 2.9 min.", "BoltzTraP2, band interpolation and Boltzmann transport, 4 runs (18 atoms, 5 bands): from 2 s (40 irreducible k-points) to 4 s (580 irreducible k-points) on 4 vCPUs (AMD EPYC), summing to 10 s.", "Together these used 47 vCPU-minutes."]}}